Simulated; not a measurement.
{"subject": "2H-MoS₂ with Cl on 1.56% of the S sites (5.8×10²⁰ cm⁻³)", "series": ["Dopants on 1.56% of the S sites of 2H-MoS₂ (5.8×10²⁰ cm⁻³)", "Cl on S in 2H-MoS₂"], "host": {"name": "2H-MoS₂", "space_group": "P6_3/mmc", "conventional_vectors_ang": {"a": [3.173, 0.0, 0.0], "b": [-1.587, 2.748, 0.0], "c": [0.0, 0.0, 12.436]}, "about": "Its lattice was relaxed beforehand in our DFT code, with r²SCAN+rVV10. It's the bulk layered crystal, and not a monolayer. Where the cell has several layers, only one holds a dopant.", "conduction_edge_at": "0.53 of the way from Γ to K", "valence_edge_at": "Γ"}, "cell": {"about": "One neutral dopant in a periodic cell with the undoped lattice, so the dopants form an ordered array, all of them substitutional, with no pairs, clusters or compensating defects. It doesn't show whether so much can be dissolved, or how much of it would be active in a real sample. In particular, one neutral dopant can't form a negative DX centre by taking another's electron.", "formula": "Mo32S63Cl", "nearest_dopants_apart_ang": 12.4, "vectors_ang": [[0.0, 0.0, -12.436], [6.346, -10.992, 0.0], [-6.346, -10.992, 0.0]]}, "structure": {"method": "r²SCAN+rVV10 in VASP 6.6.1 (our patched build), on a k-mesh of 3×3×3, through Γ, with our own optimiser. PBEsol first relaxed 6 starts with no symmetry in a cell of 72 atoms: the dopant on its site, with its neighbours moved out or in, with a bond broken in either of two ways, and shaken. r²SCAN+rVV10 then relaxed the lowest few there, each with the symmetry that it nearly had, and the best once more with no symmetry and a bond stretched. The lowest, and up to three others that might be lower at this concentration, were then relaxed in this cell. A form with less symmetry is taken only if it's lower by about 0.03 eV. In r²SCAN+rVV10, a dopant whose valence differs from the replaced atom's began with a moment, and unless one is given lost it, or was lower without it. A hybrid's own relaxation, which wasn't run, might trap a carrier that this leaves free.", "site": "S site, beside 3 Mo", "point_group": "m", "keeps_the_site's_symmetry": false, "dopant's_move_ang": 0.23, "bonds_ang": ["Mo 2.486", "Mo 2.486", "Mo 2.730"], "moment_bohr_magnetons": 1.0, "the_replaced_atom's_bonds_ang": ["Mo 2.405", "Mo 2.405", "Mo 2.405"], "atoms_near_the_dopant_ang": ["Cl 0.000 0.000 0.000", "Mo 0.100 1.791 1.722", "Mo -1.501 -0.982 1.722", "Mo 1.752 -1.012 1.832", "S -1.494 2.708 0.184", "S -3.092 -0.060 0.184", "S -1.482 -2.825 0.187", "S 1.706 2.696 0.187", "S 0.110 -0.063 3.258", "S 1.702 -2.798 0.215", "S 3.274 -0.074 0.215", "S 0.108 1.773 -2.916", "S -1.481 -0.980 -2.916", "S 1.694 -0.978 -2.914", "Mo -3.059 1.766 1.749", "Mo 0.106 -3.724 1.754", "Mo 3.278 1.770 1.754"], "other_forms": [{"energy_over_it_eV": 0.06, "site": "S site, beside 3 Mo", "point_group": "3m", "keeps_the_site's_symmetry": true, "dopant's_move_ang": 0.13, "bonds_ang": ["Mo 2.520", "Mo 2.520", "Mo 2.520"], "moment_bohr_magnetons": 0.9}], "notes": ["Another site or form lies close, and the other methods might prefer it."]}, "lattice_strain": {"method": "r²SCAN+rVV10 in VASP 6.6.1 (our patched build): the doped cell's stress, less the undoped cell's and corrected for the plane waves' cutoff and the forces left on its atoms, over the host's stiffness. This is the strain that would free the cell, to first order, averaged over the dopant's orientations. It includes the free carriers' own effect. The bands below are at the undoped lattice, and the gap's further change is the undoped host's under this strain, in r²SCAN+rVV10.", "known_error": "Against measured lattices, for 17 dopants in Si, Ge, diamond, GaAs, GaSb and two oxides, the median error in the strain over the dopants' density was 0.25 Å³, or 9%, with every sign right, which passed our check. In those oxides, Nb's in SrTiO₃ was 1% too large, and Sn's in In₂O₃ 37% too small. It has no layered host.", "mean_linear_strain_percent": 0.06, "by_axis_percent": {"across c": 0.055, "along c": 0.07}, "linear_strain_over_the_dopants'_density_ang3": 1.03, "gap's_further_change_eV": 0.003}, "bands": {"method": "Each method is a self-consistent run in VASP 6.6.1 (our patched build) on the structure above, with a Gaussian smearing of 0.08 eV and no spin–orbit coupling. Our own script unfolds its orbitals by projecting them on the host's Bloch states. A doped cell's band edge is where most of the weight of the host's edge state has gone, so the dopant's own states may lie in the gap beyond it. Where the dopant splits degenerate states, an edge or valley is the mean of those that fold onto one k-point of the cell. Changes are from the same cell with no dopant, and an edge's own shift is against the mean potential at the cores of the host's atoms beyond the dopant's neighbours. A share on an atom is that of the weight within all the atoms' spheres. Carriers count as free where over half of their orbital (or 35%, if that gives a whole number of them) lies on the host's few states nearest the edge, or nearly all on its nearest dozen, and the edge itself holds some. Two filled orbitals that share one such state evenly count as one. The plane waves reach 330 eV, with the PAW files Cl_GW, Mo_sv and S_GW. Levels are from the doped cell's valence edge, and their ranges are over the k-points that were run. The dopant's own are the states with over a quarter of their weight on it, within the energies that were looked at.", "known_error": "Which of a dopant's carriers are bound, and its own levels, weren't checked against measurements, and one dopant in a cell can't be a mixture of charge states. Mo on 6.25% of In₂O₃'s In sites has no free electrons here in HSE06, though measured Mo-doped films have 2 to 5×10²⁰ cm⁻³. In our tests on F in ZnO and Al in Si, a cutoff of 620 eV with finer grids moved the meta-GGAs' change of gap, Fermi level and mass by at most 1%. For Al in 54 atoms of Si, a finer k-mesh moved HSE06's by 3%, 1% and under 1%. The array's shape matters. For 147 dopants in two shapes of cell, scaled to one concentration, r²SCAN's change of gap differed by a median of 0.012 eV (28% of it), and for one in ten by over 0.04 eV, or more than its own size. ", "r²SCAN, a meta-GGA": {"k_mesh": "3×3×3, through Γ", "spin": "It was started with a moment, and the array's moments are all parallel. An edge's level is the two spins' mean.", "outcome": "It gives no free carriers.", "moment_bohr_magnetons": {"cell": 1.0, "in_the_dopant's_sphere": 0.07, "in_its_neighbours'": 0.83}, "undoped_gap_eV": 1.03, "gap_change_eV": -0.006, "conduction_edge": {"shift_eV": -0.019, "weight_kept_percent": 79, "on_the_dopant_percent": 1.7, "split_in_the_majority_spin_between": [{"shift_eV": -0.44, "weight_percent": 9}, {"shift_eV": -0.048, "weight_percent": 56}, {"shift_eV": 0.069, "weight_percent": 31}], "minority_spin_over_majority_eV": -0.007}, "valence_edge": {"shift_eV": -0.012, "weight_kept_percent": 99, "on_the_dopant_percent": 0.2, "minority_spin_over_majority_eV": 0.016}, "gap_between_the_cell's_filled_and_empty_bands_at_the_k_points_run_eV": 0.292, "next_valleys": [{"band": "conduction", "at": "K", "from_the_edge_when_undoped_eV": 0.064, "change_eV": 0.023}], "impurity_bands_in_the_gap": [{"spin": "majority", "mean_eV": 0.65, "range_eV": [0.6, 0.69], "filled_percent": 100, "on_the_dopant_percent": 9, "on_its_neighbours_percent": 62, "can_hold_electrons": 1}], "energies_looked_at_eV": [-1.2, 2.2], "notes": ["The cell's own gap is narrower than that between these edges, since other states lie between them."]}, "TASK, a meta-GGA made for band gaps": {"k_mesh": "3×3×3, through Γ", "spin": "It was started with a moment, and the array's moments are all parallel. An edge's level is the two spins' mean.", "outcome": "It gives no free carriers.", "moment_bohr_magnetons": {"cell": 1.0, "in_the_dopant's_sphere": 0.07, "in_its_neighbours'": 0.95}, "undoped_gap_eV": 1.225, "gap_change_eV": 0.002, "conduction_edge": {"shift_eV": -0.011, "weight_kept_percent": 76, "on_the_dopant_percent": 0.9, "split_in_the_majority_spin_between": [{"shift_eV": -0.115, "weight_percent": 10}, {"shift_eV": -0.043, "weight_percent": 46}, {"shift_eV": 0.041, "weight_percent": 31}], "minority_spin_over_majority_eV": -0.004}, "valence_edge": {"shift_eV": -0.012, "weight_kept_percent": 99, "on_the_dopant_percent": 0.2, "minority_spin_over_majority_eV": 0.019}, "gap_between_the_cell's_filled_and_empty_bands_at_the_k_points_run_eV": 0.325, "next_valleys": [{"band": "conduction", "at": "K", "from_the_edge_when_undoped_eV": -0.072, "change_eV": -0.004}], "impurity_bands_in_the_gap": [{"spin": "majority", "mean_eV": 0.74, "range_eV": [0.7, 0.78], "filled_percent": 100, "on_the_dopant_percent": 9, "on_its_neighbours_percent": 62, "can_hold_electrons": 1}], "energies_looked_at_eV": [-1.1, 2.3], "notes": ["The cell's own gap is narrower than that between these edges, since other states lie between them.", "In this method the undoped conduction band has another state 0.07 eV further into the gap than the edge that is followed, and so a narrower gap than is given."]}, "LAK, a meta-GGA made for gaps and bonding": {"k_mesh": "3×3×3, through Γ", "spin": "It was started with a moment, and the array's moments are all parallel. An edge's level is the two spins' mean.", "outcome": "It gives no free carriers.", "moment_bohr_magnetons": {"cell": 1.0, "in_the_dopant's_sphere": 0.07, "in_its_neighbours'": 0.96}, "undoped_gap_eV": 1.08, "gap_change_eV": -0.006, "conduction_edge": {"shift_eV": -0.019, "weight_kept_percent": 75, "on_the_dopant_percent": 1.6, "split_in_the_majority_spin_between": [{"shift_eV": -0.051, "weight_percent": 55}, {"shift_eV": 0.062, "weight_percent": 34}], "minority_spin_over_majority_eV": 0.002}, "valence_edge": {"shift_eV": -0.013, "weight_kept_percent": 99, "on_the_dopant_percent": 0.2, "minority_spin_over_majority_eV": 0.019}, "gap_between_the_cell's_filled_and_empty_bands_at_the_k_points_run_eV": 0.414, "next_valleys": [{"band": "conduction", "at": "K", "from_the_edge_when_undoped_eV": 0.038, "change_eV": 0.025}], "impurity_bands_in_the_gap": [{"spin": "majority", "mean_eV": 0.57, "range_eV": [0.53, 0.61], "filled_percent": 100, "on_the_dopant_percent": 9, "on_its_neighbours_percent": 63, "can_hold_electrons": 1}], "energies_looked_at_eV": [-1.1, 2.2], "notes": ["The cell's own gap is narrower than that between these edges, since other states lie between them."]}, "no_result": {"HSE06": "It wasn't run in this cell."}, "agreement": "The methods agree on the number of free carriers. At the undoped lattice the gap changes by no more than 0.01 eV in r²SCAN, TASK and LAK."}, "run_times": ["PBEsol relaxation of a doped cell in VASP, 6 runs (72 atoms): 401 to 1,626 s each on 8 vCPUs (AMD EPYC, Intel Xeon).", "r²SCAN+rVV10 relaxation of a doped cell in VASP, 5 runs (72 to 96 atoms): 752 to 4,618 s each on 32 vCPUs (AMD EPYC, Intel Xeon).", "r²SCAN bands of the doped cell in VASP (96 atoms): 3,671 s on 32 vCPUs (AMD EPYC).", "r²SCAN bands of the undoped cell in VASP (96 atoms): 975 s on 32 vCPUs (Intel Xeon).", "TASK bands of the doped cell in VASP (96 atoms): 2,355 s on 32 vCPUs (AMD EPYC).", "TASK bands of the undoped cell in VASP (96 atoms): 1,286 s on 32 vCPUs (AMD EPYC).", "LAK bands of the doped cell in VASP (96 atoms): 2,656 s on 32 vCPUs (Intel Xeon).", "LAK bands of the undoped cell in VASP (96 atoms): 656 s on 32 vCPUs (AMD EPYC).", "r²SCAN+rVV10 stress of the doped cell in VASP (96 atoms): 2,724 s on 32 vCPUs (AMD EPYC).", "r²SCAN+rVV10 stress of the undoped cell in VASP (96 atoms): 1,080 s on 32 vCPUs (Intel Xeon)."]}